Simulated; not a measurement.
{"formula": "C13H18BrNO2", "space_group": "P-1", "property": "relaxed structure and formation energy", "method": {"name": "r²SCAN+rVV10", "program": "dft", "known_error": "On molecular and organic crystals with hydrogen in our tests, none with a Hubbard U, it put 14 formation energies 0.1 eV per atom below their measured enthalpies, and made volumes 5% too small, on average. Its competing phases and elements may have used any of our builds. Put on one zero, their energies agreed within 0.13 meV per atom in nine of ten, but about one magnetic run in fifty ended in another state."}, "notes": ["The hull is built from a list of measured and predicted phases of these elements, in the same method. Most of those were relaxed by a learned potential and then loosely by DFT, which in a few left the potential's cell as it was.", "The formation energy leaves out zero-point energy, which matters with so much hydrogen, and in our tests those of compounds rich in N–H bonds lay 0.06 to 0.19 eV per atom below their measured enthalpies.", "The cohesive energy is relative to free atoms, and not to free molecules.", "An organic compound can lie far above the hull and still keep, since its bonds change only over high barriers.", "The groups are judged by their atoms' distances, and leave out bonds to metals.", "A label such as C1 counts that element's sites, in the structure's order.", "The formation energy is relative to graphite, H₂ molecules, O₂ molecules, N₂ molecules and solid Br₂.", "Our list of phases has no other structure of this formula, so none was compared.", "In a crystal of molecules, the gap in r²SCAN+rVV10 was typically 35 to 45% narrower than by G₀W₀ in our tests."], "values": {"formation_energy_eV_per_atom": -0.218, "energy_above_hull_meV_per_atom": 159, "cohesive_energy_eV_per_atom": 4.63, "band_gap_eV": 3.06, "gap_is_direct": false, "least_direct_gap_eV": 3.11, "density_g_per_cm3": 1.59, "volume_Å3_per_atom": 8.97, "magnetic_order": "none", "covalent_groups_of_non_metals_per_formula_unit": {"C9H6BrO2": 1, "C4H12N": 1}, "dimensions_of_bonding": 0, "is_polar": false, "nearest_neighbours_Å": {"H–N": 1.03, "C–H": 1.08, "C–O": 1.26, "C–C": 1.34, "C–Br": 1.9}, "neighbours": {"C1": "3 C (2 at 1.40 and 1 at 1.46 Å)", "C2": "2 H at 1.09 Å (108° apart), 1 N at 1.48 Å and 1 C at 1.52 Å (N–C–C 111°)", "C3, C6, C7, C9, C11 and C13": "1 H at 1.08 to 1.09 Å and 2 C at 1.34 to 1.49 Å (C–C–C 118 to 127°)", "C4": "2 C at 1.39 Å (122° apart) and 1 Br at 1.90 Å", "C5 and C8": "2 H at 1.10 Å (107° apart) and 2 C at 1.52 Å (C–C–C 112 to 113°)", "C10": "3 H at 1.09 Å and 1 C at 1.52 Å", "C12": "2 O at 1.26 and 1.27 Å (124° apart) and 1 C at 1.49 Å", "H1, H2, H4, H5, H7, H9, H10, H11, H12, H13, H14, H15, H16, H17 and H18": "1 C at 1.08 to 1.10 Å", "H3 and H8": "1 N at 1.05 to 1.06 Å, facing 1 O at 1.67 to 1.68 Å (N–H···O 170 to 173°)", "H6": "1 N at 1.03 Å, facing 1 O at 1.88 Å (N–H···O 147°)", "O1 and O2": "1 C at 1.26 to 1.27 Å", "N": "3 H (1 at 1.03, 1 at 1.05 and 1 at 1.06 Å) and 1 C at 1.48 Å", "Br": "1 C at 1.90 Å"}, "lowest_mixture_of_other_formulas": [{"formula": "CH4", "space_group": "I-43m", "share_of_atoms": 0.357, "formation_energy_eV_per_atom": -0.258, "structure_is_from": "the Materials Project"}, {"formula": "C", "share_of_atoms": 0.3}, {"formula": "H2O", "space_group": "R-3", "share_of_atoms": 0.171, "formation_energy_eV_per_atom": -1.067, "structure_is_from": "the Materials Project"}, {"formula": "NH4Br", "space_group": "P-43m", "share_of_atoms": 0.171, "formation_energy_eV_per_atom": -0.6, "structure_is_from": "the Materials Project"}], "energy_above_that_mixture_meV_per_atom": 159}, "structure": {"cell": {"a": 5.469, "b": 7.281, "c": 16.75, "alpha": 92.09, "beta": 98.33, "gamma": 107.33}, "sites": [["C", "2i", 0.0042, 0.3252, 0.2169], ["C", "2i", 0.0178, 0.1662, 0.8225], ["C", "2i", 0.0445, 0.7288, 0.7059], ["C", "2i", 0.1561, 0.322, 0.3594], ["C", "2i", 0.1634, 0.8327, 0.3253], ["C", "2i", 0.2078, 0.6825, 0.9266], ["C", "2i", 0.2146, 0.7234, 0.8494], ["C", "2i", 0.2189, 0.9019, 0.2432], ["C", "2i", 0.2583, 0.4293, 0.2076], ["C", "2i", 0.4043, 0.9009, 0.3899], ["C", "2i", 0.4079, 0.4237, 0.3509], ["C", "2i", 0.447, 0.7329, 0.9888], ["C", "2i", 0.4551, 0.4768, 0.2741], ["H", "2i", 0.0088, 0.8845, 0.3435], ["H", "2i", 0.0256, 0.6122, 0.9471], ["H", "2i", 0.1111, 0.1596, 0.9494], ["H", "2i", 0.1037, 0.3228, 0.8261], ["H", "2i", 0.0902, 0.6747, 0.32], ["H", "2i", 0.1455, 0.0261, 0.0941], ["H", "2i", 0.1682, 0.102, 0.8118], ["H", "2i", 0.1834, 0.8098, 0.0829], ["H", "2i", 0.2397, 0.8081, 0.6976], ["H", "2i", 0.2919, 0.0601, 0.248], ["H", "2i", 0.3021, 0.4741, 0.1489], ["H", "2i", 0.3728, 0.8488, 0.2254], ["H", "2i", 0.3701, 0.8412, 0.4475], ["H", "2i", 0.4033, 0.7961, 0.8335], ["H", "2i", 0.3494, 0.4423, 0.7332], ["H", "2i", 0.4703, 0.0581, 0.4009], ["H", "2i", 0.4376, 0.5373, 0.5974], ["H", "2i", 0.4364, 0.143, 0.6289], ["O", "2i", 0.3335, 0.216, 0.0341], ["O", "2i", 0.4172, 0.7215, 0.0621], ["N", "2i", 0.0521, 0.8817, 0.0971], ["Br", "2i", 0.0829, 0.2514, 0.4635]], "relaxed_in": "r²SCAN+rVV10", "before_relaxation": {"source": "a measured one from the Crystallography Open Database", "space_group": "P-1", "cell": {"a": 5.548, "b": 7.463, "c": 16.902, "alpha": 90.9, "beta": 99.11, "gamma": 107.8}, "sites": [["C", "2i", 0.0034, 0.3291, 0.217], ["C", "2i", 0.0157, 0.164, 0.8228], ["C", "2i", 0.0433, 0.7238, 0.7063], ["C", "2i", 0.1573, 0.325, 0.3585], ["C", "2i", 0.1607, 0.8336, 0.3244], ["C", "2i", 0.2097, 0.684, 0.9263], ["C", "2i", 0.2165, 0.7189, 0.8496], ["C", "2i", 0.2194, 0.9036, 0.2431], ["C", "2i", 0.2542, 0.43, 0.2074], ["C", "2i", 0.399, 0.9003, 0.3899], ["C", "2i", 0.406, 0.424, 0.3498], ["C", "2i", 0.448, 0.7363, 0.9894], ["C", "2i", 0.4521, 0.476, 0.2734], ["H", "2i", 0.027, 0.8796, 0.3392], ["H", "2i", 0.0519, 0.6252, 0.9415], ["H", "2i", 0.0864, 0.1526, 0.9404], ["H", "2i", 0.0913, 0.2995, 0.8224], ["H", "2i", 0.0971, 0.6969, 0.3203], ["H", "2i", 0.1276, 0.0079, 0.0969], ["H", "2i", 0.1426, 0.1055, 0.8126], ["H", "2i", 0.1641, 0.8249, 0.0863], ["H", "2i", 0.2084, 0.7914, 0.6988], ["H", "2i", 0.281, 0.0404, 0.2471], ["H", "2i", 0.2885, 0.4661, 0.1569], ["H", "2i", 0.3548, 0.8591, 0.2288], ["H", "2i", 0.3572, 0.8497, 0.4397], ["H", "2i", 0.377, 0.78, 0.8367], ["H", "2i", 0.3821, 0.4573, 0.7336], ["H", "2i", 0.4564, 0.0356, 0.3963], ["H", "2i", 0.4613, 0.5449, 0.6063], ["H", "2i", 0.4671, 0.1426, 0.6251], ["O", "2i", 0.3346, 0.2152, 0.0329], ["O", "2i", 0.4173, 0.729, 0.0617], ["N", "2i", 0.0544, 0.8839, 0.0969], ["Br", "2i", 0.0858, 0.2553, 0.462]]}}, "measured": ["Measured at 100 K: a = 5.548 Å, b = 7.463 Å, c = 16.902 Å, α = 90.90°, β = 99.11° and γ = 107.80° (Ballabh et al., Chemistry of Materials, 2006; COD 4001556). The relaxed volume is 4.4% smaller. In the measured cell, the relaxed fractional coordinates put every atom but H within 0.06 Å of its measured place, and every H within 0.20 Å. A measured place of H is often rough, above all where it was found with X-rays, which hardly see H and put it too near the atom that it is bonded to."], "notes_on_the_results": {"notes": ["DFT reaches this structure both by itself and after a learned potential has taken the relaxation's first steps. No distortion of lower symmetry was looked for, except any that an order of spins or orbitals brings, so the crystal may be unstable against one.", "The strongest bonds, judged by their lengths, form separate C₉H₆O₂Br and C₄H₁₂N groups, and the shortest contact between those is H–O at 1.67 Å. Between atoms other than H it is O–N at 2.71 Å.", "No moments survive from a start with parallel spins.", "The band gap is indirect, from the zone-boundary point k = (0.5, 0, 0) to the zone-boundary point k = (0, 0.5, 0). The least direct gap lies at the zone-boundary point k = (0, 0, 0.5). Here k is in the reciprocal axes of the conventional cell."]}, "run_times": {"relaxation_and_ground_state": ["The learned potential PET-MAD, first guess at the structure, which DFT may not use (70 atoms): 47 s on 4 vCPUs (AMD EPYC).", "r²SCAN+rVV10 single point, 2 runs (70 atoms, 16 k-points, spin-polarised): 13 to 18 s each on 16 vCPUs (AMD EPYC).", "r²SCAN+rVV10 relaxation, 4 runs (70 atoms): from 13 s (18 k-points, 2 steps) to 43 s (16 k-points, 14 steps) on 16 vCPUs (AMD EPYC), summing to 97 s.", "r²SCAN+rVV10 single point with band energies, 2 runs (70 atoms, 18 k-points): 16 s (bands at 36 k-points) and 17 s (bands at 68 k-points) on 16 vCPUs (AMD EPYC).", "Together these used 46 vCPU-minutes."]}}